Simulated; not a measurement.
{"formula": "Zn3N2", "space_group": "Ia-3", "property": "shifts of the vibrations at Γ with pressure", "method": {"name": "harmonic modes at Γ, from force constants by perturbation theory in r²SCAN, in cells with 1% less and more volume, with the shape and atoms relaxed", "program": "Our DFT code, with our own scripts for the modes and their slopes", "known_error": "In our tests on 14 insulators without moments, half of 62 measured slopes, all under 10 cm⁻¹ per GPa, were met within 0.4, and nine in ten within 1.1."}, "notes": ["A Grüneisen parameter is −d ln ν/d ln V, and a slope is that times the frequency over the bulk modulus, both at zero pressure and 0 K.", "In our tests, two codes' Grüneisen parameters differed by up to 0.15 for lines above 170 cm⁻¹, and mostly by up to 0.4 for those from 90 to 150, and none under 90 was compared. For a line near 90 cm⁻¹ that pressure softens fast, they were −5.9 and −4.4.", "Polar modes are taken at their transverse frequencies."], "caution": "The crystal's structure or ground state is in some doubt; see the notes after the results.", "structure": {"cell": {"a": 9.716}, "sites": [["Zn", "48e", 0.0997, 0.1484, 0.6234], ["N", "8a", 0, 0, 0], ["N", "24d", 0.2706, 0, 0.25]], "relaxed_in": "r²SCAN", "starting_structure": "a calculated one from the Materials Project"}, "values": {"highest_mode_slope_cm-1_per_GPa": 5.5, "highest_mode_gruneisen_parameter": 1.49, "least_gruneisen_parameter_of_modes_from_50_cm-1": 0.3, "modes": [{"frequency_cm-1": 81, "symmetry": "Tu", "allowed_in": "infrared", "gruneisen_parameter": 3.2, "slope_cm-1_per_GPa": 1.7, "kinetic_energy_and_motion": "Zn 96%"}, {"frequency_cm-1": 91, "symmetry": "Tg", "allowed_in": "Raman", "gruneisen_parameter": 3.0, "slope_cm-1_per_GPa": 1.8, "kinetic_energy_and_motion": "Zn 99%"}, {"frequency_cm-1": 95, "symmetry": "Tu", "allowed_in": "infrared", "gruneisen_parameter": 2.9, "slope_cm-1_per_GPa": 1.8, "kinetic_energy_and_motion": "Zn 98%"}, {"frequency_cm-1": 96, "symmetry": "Tg", "allowed_in": "Raman", "gruneisen_parameter": 2.8, "slope_cm-1_per_GPa": 1.8, "kinetic_energy_and_motion": "Zn 99%"}, {"frequency_cm-1": 97, "symmetry": "Ag", "allowed_in": "Raman", "gruneisen_parameter": 3.0, "slope_cm-1_per_GPa": 1.9, "kinetic_energy_and_motion": "Zn 96%"}, {"frequency_cm-1": 104, "symmetry": "Tu", "allowed_in": "infrared", "gruneisen_parameter": 0.3, "slope_cm-1_per_GPa": 0.2, "kinetic_energy_and_motion": "Zn 94%"}, {"frequency_cm-1": 106, "symmetry": "Au", "allowed_in": "neither Raman nor infrared", "gruneisen_parameter": 1.2, "slope_cm-1_per_GPa": 0.8, "kinetic_energy_and_motion": "Zn 98%"}, {"frequency_cm-1": 107, "symmetry": "Eg", "allowed_in": "Raman", "gruneisen_parameter": 2.5, "slope_cm-1_per_GPa": 1.8, "kinetic_energy_and_motion": "Zn 100%"}, {"frequency_cm-1": 118, "symmetry": "Tg", "allowed_in": "Raman", "gruneisen_parameter": 0.3, "slope_cm-1_per_GPa": 0.3, "kinetic_energy_and_motion": "Zn 92%"}, {"frequency_cm-1": 122, "symmetry": "Eu", "allowed_in": "neither Raman nor infrared", "gruneisen_parameter": 0.4, "slope_cm-1_per_GPa": 0.3, "kinetic_energy_and_motion": "Zn 94%"}, {"frequency_cm-1": 124, "symmetry": "Tu", "allowed_in": "infrared", "gruneisen_parameter": 1.3, "slope_cm-1_per_GPa": 1.0, "kinetic_energy_and_motion": "Zn 97%"}, {"frequency_cm-1": 124, "symmetry": "Tg", "allowed_in": "Raman", "gruneisen_parameter": 1.4, "slope_cm-1_per_GPa": 1.2, "kinetic_energy_and_motion": "Zn 97%"}, {"frequency_cm-1": 130, "symmetry": "Eg", "allowed_in": "Raman", "gruneisen_parameter": 1.5, "slope_cm-1_per_GPa": 1.3, "kinetic_energy_and_motion": "Zn 98%"}, {"frequency_cm-1": 130, "symmetry": "Tg", "allowed_in": "Raman", "gruneisen_parameter": 0.6, "slope_cm-1_per_GPa": 0.5, "kinetic_energy_and_motion": "Zn 91%"}, {"frequency_cm-1": 146, "symmetry": "Eu", "allowed_in": "neither Raman nor infrared", "gruneisen_parameter": 1.8, "slope_cm-1_per_GPa": 1.7, "kinetic_energy_and_motion": "Zn 100%"}, {"frequency_cm-1": 163, "symmetry": "Au", "allowed_in": "neither Raman nor infrared", "gruneisen_parameter": 1.1, "slope_cm-1_per_GPa": 1.2, "kinetic_energy_and_motion": "Zn 92%"}, {"frequency_cm-1": 166, "symmetry": "Tg", "allowed_in": "Raman", "gruneisen_parameter": 1.5, "slope_cm-1_per_GPa": 1.6, "kinetic_energy_and_motion": "Zn 96%"}, {"frequency_cm-1": 166, "symmetry": "Tu", "allowed_in": "infrared", "gruneisen_parameter": 1.5, "slope_cm-1_per_GPa": 1.7, "kinetic_energy_and_motion": "Zn 99%"}, {"frequency_cm-1": 168, "symmetry": "Tu", "allowed_in": "infrared", "gruneisen_parameter": 0.7, "slope_cm-1_per_GPa": 0.8, "kinetic_energy_and_motion": "Zn 91%"}, {"frequency_cm-1": 179, "symmetry": "Tg", "allowed_in": "Raman", "gruneisen_parameter": 1.5, "slope_cm-1_per_GPa": 1.8, "kinetic_energy_and_motion": "Zn 95%"}, {"frequency_cm-1": 183, "symmetry": "Ag", "allowed_in": "Raman", "gruneisen_parameter": 0.74, "slope_cm-1_per_GPa": 0.9, "kinetic_energy_and_motion": "Zn 97%"}, {"frequency_cm-1": 188, "symmetry": "Tu", "allowed_in": "infrared", "gruneisen_parameter": 0.69, "slope_cm-1_per_GPa": 0.8, "kinetic_energy_and_motion": "Zn 90%"}, {"frequency_cm-1": 194, "symmetry": "Au", "allowed_in": "neither Raman nor infrared", "gruneisen_parameter": 1.15, "slope_cm-1_per_GPa": 1.5, "kinetic_energy_and_motion": "Zn 90%"}, {"frequency_cm-1": 211, "symmetry": "Tg", "allowed_in": "Raman", "gruneisen_parameter": 1.37, "slope_cm-1_per_GPa": 1.9, "kinetic_energy_and_motion": "Zn 97%"}, {"frequency_cm-1": 222, "symmetry": "Tu", "allowed_in": "infrared", "gruneisen_parameter": 1.11, "slope_cm-1_per_GPa": 1.6, "kinetic_energy_and_motion": "Zn 90%"}, {"frequency_cm-1": 235, "symmetry": "Tg", "allowed_in": "Raman", "gruneisen_parameter": 1.22, "slope_cm-1_per_GPa": 1.9, "kinetic_energy_and_motion": "Zn 91%"}, {"frequency_cm-1": 235, "symmetry": "Eu", "allowed_in": "neither Raman nor infrared", "gruneisen_parameter": 1.2, "slope_cm-1_per_GPa": 1.9, "kinetic_energy_and_motion": "Zn 90%"}, {"frequency_cm-1": 259, "symmetry": "Ag", "allowed_in": "Raman", "gruneisen_parameter": 1.08, "slope_cm-1_per_GPa": 1.9, "kinetic_energy_and_motion": "Zn 98%"}, {"frequency_cm-1": 276, "symmetry": "Eg", "allowed_in": "Raman", "gruneisen_parameter": 1.09, "slope_cm-1_per_GPa": 2.0, "kinetic_energy_and_motion": "Zn 98%"}, {"frequency_cm-1": 351, "symmetry": "Tu", "allowed_in": "infrared", "gruneisen_parameter": 2.1, "slope_cm-1_per_GPa": 4.8, "kinetic_energy_and_motion": "N 86%; stretches Zn–N"}, {"frequency_cm-1": 373, "symmetry": "Au", "allowed_in": "neither Raman nor infrared", "gruneisen_parameter": 1.64, "slope_cm-1_per_GPa": 4.0, "kinetic_energy_and_motion": "N 86%; stretches Zn–N"}, {"frequency_cm-1": 385, "symmetry": "Tu", "allowed_in": "infrared", "gruneisen_parameter": 2.22, "slope_cm-1_per_GPa": 5.6, "kinetic_energy_and_motion": "N 89%; stretches Zn–N"}, {"frequency_cm-1": 410, "symmetry": "Tg", "allowed_in": "Raman", "gruneisen_parameter": 1.92, "slope_cm-1_per_GPa": 5.2, "kinetic_energy_and_motion": "N 86%; stretches Zn–N"}, {"frequency_cm-1": 413, "symmetry": "Eu", "allowed_in": "neither Raman nor infrared", "gruneisen_parameter": 2.42, "slope_cm-1_per_GPa": 6.6, "kinetic_energy_and_motion": "N 90%; stretches Zn–N"}, {"frequency_cm-1": 421, "symmetry": "Tu", "allowed_in": "infrared", "gruneisen_parameter": 2.21, "slope_cm-1_per_GPa": 6.1, "kinetic_energy_and_motion": "N 95%; stretches Zn–N"}, {"frequency_cm-1": 458, "symmetry": "Tg", "allowed_in": "Raman", "gruneisen_parameter": 1.67, "slope_cm-1_per_GPa": 5.0, "kinetic_energy_and_motion": "N 88%; stretches Zn–N"}, {"frequency_cm-1": 459, "symmetry": "Tu", "allowed_in": "infrared", "gruneisen_parameter": 1.79, "slope_cm-1_per_GPa": 5.4, "kinetic_energy_and_motion": "N 96%; stretches Zn–N"}, {"frequency_cm-1": 484, "symmetry": "Tu", "allowed_in": "infrared", "gruneisen_parameter": 1.63, "slope_cm-1_per_GPa": 5.2, "kinetic_energy_and_motion": "N 91%; stretches Zn–N"}, {"frequency_cm-1": 491, "symmetry": "Tu", "allowed_in": "infrared", "gruneisen_parameter": 1.55, "slope_cm-1_per_GPa": 5.0, "kinetic_energy_and_motion": "N 93%; stretches Zn–N"}, {"frequency_cm-1": 508, "symmetry": "Tg", "allowed_in": "Raman", "gruneisen_parameter": 1.44, "slope_cm-1_per_GPa": 4.8, "kinetic_energy_and_motion": "N 94%; stretches Zn–N"}, {"frequency_cm-1": 513, "symmetry": "Eg", "allowed_in": "Raman", "gruneisen_parameter": 1.53, "slope_cm-1_per_GPa": 5.2, "kinetic_energy_and_motion": "N 95%; stretches Zn–N"}, {"frequency_cm-1": 521, "symmetry": "Ag", "allowed_in": "Raman", "gruneisen_parameter": 1.47, "slope_cm-1_per_GPa": 5.0, "kinetic_energy_and_motion": "N 91%; stretches Zn–N"}, {"frequency_cm-1": 539, "symmetry": "Tg", "allowed_in": "Raman", "gruneisen_parameter": 1.36, "slope_cm-1_per_GPa": 4.8, "kinetic_energy_and_motion": "N 94%; stretches Zn–N"}, {"frequency_cm-1": 546, "symmetry": "Tu", "allowed_in": "infrared", "gruneisen_parameter": 1.45, "slope_cm-1_per_GPa": 5.2, "kinetic_energy_and_motion": "N 96%; stretches Zn–N"}, {"frequency_cm-1": 548, "symmetry": "Au", "allowed_in": "neither Raman nor infrared", "gruneisen_parameter": 1.43, "slope_cm-1_per_GPa": 5.2, "kinetic_energy_and_motion": "N 94%; stretches Zn–N"}, {"frequency_cm-1": 556, "symmetry": "Eu", "allowed_in": "neither Raman nor infrared", "gruneisen_parameter": 1.47, "slope_cm-1_per_GPa": 5.4, "kinetic_energy_and_motion": "N 94%; stretches Zn–N"}, {"frequency_cm-1": 565, "symmetry": "Tg", "allowed_in": "Raman", "gruneisen_parameter": 1.35, "slope_cm-1_per_GPa": 5.0, "kinetic_energy_and_motion": "N 96%; stretches Zn–N"}, {"frequency_cm-1": 566, "symmetry": "Tu", "allowed_in": "infrared", "gruneisen_parameter": 1.49, "slope_cm-1_per_GPa": 5.5, "kinetic_energy_and_motion": "N 97%; stretches Zn–N"}], "bulk_modulus_GPa": 152}, "ground_state": {"method": "r²SCAN", "program": "our DFT code", "energy_above_hull_meV_per_atom": 0, "magnetic_order": "none"}, "notes_on_the_results": {"notes": ["A separate calculation of its harmonic spectrum, by frozen waves, found no imaginary mode at its own wavevectors.", "The remaining notes are on the crystal's structure and ground state.", "Only estimates put some other structures of this formula higher, so one may still be lower. They rest partly on a stored DFT result in ABINIT's r²SCAN, shifted by a fit to the scale of our DFT code's r²SCAN, and partly on a structure that a learned potential relaxed, and DFT didn't.", "In r²SCAN, a gap as narrow as this crystal's is often half the real one, or less."]}, "run_times": {"this_property": ["Our DFT code, r²SCAN relaxation in a fixed cell, 3 runs (40 atoms, 5×5×5 k-mesh): from 11 s (1 step) to 17 s (3 steps) on 16 vCPUs (AMD EPYC), summing to 44 s.", "Our DFT code, r²SCAN DFPT Γ-point phonons with their ground state, 3 runs (40 atoms, 5×5×5 k-mesh): 4.1 to 4.4 min each on 16 vCPUs (AMD EPYC), summing to 13 min.", "Together these used 3.6 vCPU-hours."]}}